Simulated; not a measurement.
{"formula": "Ag3CuS2", "space_group": "I4_1/amd", "property": "relaxed structure and ground state", "method": {"name": "r²SCAN", "program": "VASP 6.6.1", "in_general": "The crystal is relaxed with density functional theory in VASP, a plane-wave PAW code, using r²SCAN, a meta-GGA functional, with spin. DFT starts from a learned potential's guess (PET-MAD or PET-OMat) where that lies near the starting structure, and from the starting structure too where the guess goes far. A few collinear magnetic orders are tried wherever a moment survives, and the relaxation keeps the starting symmetry unless such an order lowers it. All this is at 0 K, for perfectly ordered crystals, without zero-point energy, spin–orbit coupling, a Hubbard U or long-range dispersion forces. VASP gives the energies, forces and stresses, and our own optimiser moves the atoms and the cell, with the stress corrected for the finite cutoff."}, "structure": {"origin_choice": 2, "cell": {"a": 8.579, "c": 11.99}, "sites": [["Ag", "8c", 0, 0, 0], ["Ag", "16g", 0.3151, 0.5651, 0.875], ["Cu", "8e", 0, 0.25, 0.2239], ["S", "16h", 0, -0.0009, 0.2128]], "relaxed_in": "r²SCAN", "starting_structure": "a measured one from the Crystallography Open Database", "before_relaxation": {"space_group": "I4_1/amd", "origin_choice": 2, "cell": {"a": 8.671, "c": 11.757}, "sites": [["Ag", "8c", 0, 0, 0], ["Ag", "16g", 0.3119, 0.5619, 0.875], ["Cu", "8e", 0, 0.25, 0.2153], ["S", "16h", 0, 0.001, 0.2125]]}}, "values": {"volume_Å3_per_atom": 18.38, "density_g_per_cm3": 6.79, "formation_energy_eV_per_atom": -0.131, "cohesive_energy_eV_per_atom": 3.19, "band_gap_eV": 0.48, "least_direct_gap_eV": 0.48, "magnetic_order": "none"}, "measured": ["Measured at an unlisted temperature: a = 8.671 Å and c = 11.757 Å (Baker et al., Australian Journal of Chemistry, 1992; COD 9012598). The relaxed volume is 0.2% smaller. In the measured cell, the relaxed fractional coordinates put every atom within 0.11 Å of its measured place."], "notes_on_the_results": {"notes": ["Relaxed Ag₃CuS₂: space group I4_1/amd, 24 atoms in the primitive cell, 18.38 Å³ per atom, 6.79 g/cm³", "Neighbours: Ag1 has 6 S (2 at 2.55 and 4 at 3.06 Å, the nearest two 180° apart) and 4 Ag at 3.14 Å [AgS₆ octahedron, uneven bonds, angles 82 to 98°]. Ag2 has 4 S (2 at 2.57 and 2 at 2.96 Å, the nearest two 147° apart), 2 Cu at 2.88 Å and 6 Ag (2 at 3.14, 2 at 3.17 and 2 at 3.20 Å). Cu has 2 S at 2.16 Å (173° apart) and 4 Ag at 2.88 Å. S has 1 Cu at 2.16 Å and 7 Ag (3 at 2.55 to 2.57 and 4 at 2.96 to 3.06 Å). The shortest Cu–Cu distance is 3.62 Å.", "Formation energy: −0.131 eV per atom, from fcc Ag (space group Fm-3m), fcc Cu (space group Fm-3m) and orthorhombic S₈ (space group Fddd).", "Magnetism: no moments survive from a start with parallel spins.", "Band gap (r²SCAN): 0.48 eV, direct, at Γ."]}, "run_times": {"this_calculation": ["VASP, r²SCAN single point (24 atoms, 16 k-points, spin-polarised, light settings): 13 min on 4 vCPUs (Intel Xeon).", "VASP, r²SCAN single point, 2 runs (24 atoms): 4.9 min (75 k-points) and 5.8 min (4×4×4 k-mesh) on 16 vCPUs (AMD EPYC).", "The learned potential PET-OMat, finite-difference Hessian to precondition DFT's relaxation (24 atoms): 11 s on 4 vCPUs (AMD EPYC).", "VASP, r²SCAN relaxation (24 atoms, 3×3×3 k-mesh, 4 steps): 12 min on 16 vCPUs (AMD EPYC).", "VASP, r²SCAN single point with band energies (24 atoms, 75 k-points, bands at 62 k-points): 17 min on 16 vCPUs (AMD EPYC).", "Together these used 11 vCPU-hours."]}}